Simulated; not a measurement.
{"formula": "LiAu3TiTe4", "space_group": "P-43m", "property": "spin–orbit splittings at the band edges", "method": {"name": "r²SCAN with spin–orbit coupling", "program": "dft", "known_error": "In our tests on 11 semiconductors with no atom heavier than tellurium, r²SCAN's split-off energies were typically 5% under the measured ones (in Carrier and Wei, arXiv:cond-mat/0403409), while its gaps are usually too narrow, and its spin splittings have had only one test against measurement (Sakano et al., arXiv:1205.3005)."}, "notes": ["The bands, and so the gap, were made self-consistent with spin–orbit coupling, with no atom moved.", "Coordinates of k are in the reciprocal axes of the conventional cell.", "The remaining notes are on the crystal's structure and ground state.", "Without spin–orbit coupling, a narrow gap in r²SCAN+rVV10 of a compound of Sb, Te, Hg or Tl can be too wide as well as too narrow."], "values": {"r²SCAN_gap_without_the_coupling_eV": 1.11, "r²SCAN_gap_with_the_coupling_eV": 1.06, "valence_top_at": "near k = (0.5, 0.5, 0.49)", "conduction_bottom_at": "near k = (0.39, 0.01, 0.01)", "valence_split_off_energy_eV": 0.21, "valence_spin_splitting_meV": 2, "conduction_spin_splitting_meV": 1, "conduction_spin_splitting_coefficient_α_eV_Å": 0.08}, "structure": {"cell": {"a": 6.298}, "sites": [["Li", "1a", 0, 0, 0], ["Au", "3c", 0, 0.5, 0.5], ["Ti", "1b", 0.5, 0.5, 0.5], ["Te", "4e", 0.2535, 0.2535, 0.2535]], "relaxed_in": "r²SCAN+rVV10", "starting_structure": "a calculated one from the Open Quantum Materials Database"}, "ground_state": {"method": "r²SCAN+rVV10", "program": "dft", "energy_above_hull_meV_per_atom": 63, "magnetic_order": "none"}, "notes_on_the_results": {"notes": ["Without the coupling, the valence edge at R is a threefold level. With it, the edge there is fourfold, counting spins, and a twofold level lies 213 meV lower, which is the split-off energy.", "Without the coupling, the conduction edge isn't a threefold level that lies clear of the other bands, so it gets no split-off energy.", "Spins at the valence edge: the band's two branches lie 1.6 meV apart. The edge lies 0.008 Å⁻¹ from R, where time reversal makes them meet, and 1.3 meV higher than the band there. At R the level is fourfold, or nearly, so no one linear coefficient describes it. In the directions that were tried, a step of 0.004 Å⁻¹ parts the two levels nearest the gap as an α of up to 0.10 eV Å would, which doesn't count.", "Spins at the conduction edge: the band's two branches lie within 1 meV of each other. Near X they part by 2αk, with a linear coefficient α of 0.08 eV Å across [1 0 0] and next to nothing along it. The spins turn the opposite way to k as k goes round the point, in Dresselhaus's pattern. Their component along any one axis makes up at most 50% of their squared length, with each direction of k weighted by its splitting squared. The points that are equivalent to it, or nearly, have other axes, and over them all the share is 33%. Rashba's pattern makes up 0% of the spins' squared length, with the same weights."]}, "run_times": {"this_property": ["r²SCAN single point, 2 runs (9 atoms): 14 s (54 k-points) and 17 s (256 k-points) on 4 vCPUs (Intel Xeon).", "r²SCAN single point with band energies, 2 runs (9 atoms, 54 k-points): 22 s (bands at 23 k-points) and 26 s (bands at 19 k-points) on 4 vCPUs (Intel Xeon).", "r²SCAN+SOC single point with band energies (9 atoms, 54 k-points, with a search for the band edges over many further k-points): 28 s on 16 vCPUs (Intel Xeon).", "Together these used 13 vCPU-minutes."]}}